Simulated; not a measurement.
{"formula": "V4Mo3Ir", "space_group": "P4/mmm", "property": "orbital make-up of the electronic states", "method": {"name": "r²SCAN, with Löwdin's projections of the states", "program": "our DFT code", "known_error": "In our tests on 61 crystals, our DFT code and VASP agreed within 0.05 eV on a centre and 1 point on a share nine times in ten, but another choice of orbitals often changes a share by 10 to 60% of itself, and typically moves a centre by 0.1 eV, or by 0.3 for an early metal's d and 0.7 for a metal's p."}, "notes": ["Our DFT code projects the states on free atoms' orbitals, made orthogonal by Löwdin's method, and our own script averages over energy, so counts and shares are approximate.", "A shell's centre is the mean energy of the middle 80% of its filled states, over all its element's atoms, and its marks are the means around their 10% and 90% points. Its count includes its share of the bonds, so a formally empty shell has one too.", "Energies are from the Fermi level, and states are counted down to −12 eV, or −17 for V 3d and Mo 4d. A shell may have gaps between its marks, so its centre is a mean and needn't be a level. Weight in a distant band can pull a mark far out, and the centre too.", "Densities of states are of both spins, and are converged to about 5%, except beside narrow peaks and in dips. Those at the Fermi level are averaged over about 0.1 eV, so beside a steep edge they take in its tail.", "The rest of the states lies in shells that aren't named, such as most elements' outer s, or in no orbital, as between the atoms. Most metals' empty p shells aren't projected on, so their neighbours' counts and shares take in part of that weight.", "These states are calculated without spin–orbit coupling, which would split Ir 5d."], "values": {"filled_shells": {"V 3d": {"electrons_per_atom": 3.8, "centre_eV": -2.14, "lower_mark_eV": -4.4, "upper_mark_eV": -0.7}, "Mo 4d": {"electrons_per_atom": 5.4, "centre_eV": -2.47, "lower_mark_eV": -4.5, "upper_mark_eV": -0.9}, "Ir 5d": {"electrons_per_atom": 7.8, "centre_eV": -4.04, "lower_mark_eV": -5.0, "upper_mark_eV": -1.9}}, "states_at_the_fermi_level_per_eV_per_atom": 0.56, "mean_states_per_eV_per_atom_in_ranges_from_the_fermi_level": {"−1.5 to 0 eV": 0.99, "−0.3 to 0 eV": 0.52, "0 to 0.3 eV": 0.51, "0 to 1.5 eV": 1.01}, "shares_at_the_fermi_level_percent": {"V 3d": 41, "Mo 4d": 38, "Ir 5d": 7, "the rest": 14}, "states_at_the_fermi_level_per_eV_per_atom_of_its_element": {"V 3d": 0.46, "Mo 4d": 0.57, "Ir 5d": 0.32}}, "structure": {"cell": {"a": 4.3, "c": 6.096}, "sites": [["V", "4i", 0, 0.5, 0.2484], ["Mo", "1a", 0, 0, 0], ["Mo", "1b", 0, 0, 0.5], ["Mo", "1c", 0.5, 0.5, 0], ["Ir", "1d", 0.5, 0.5, 0.5]], "relaxed_in": "r²SCAN", "starting_structure": "a calculated one from the Alexandria database"}, "ground_state": {"method": "r²SCAN", "program": "our DFT code", "energy_above_hull_meV_per_atom": 18, "magnetic_order": "none"}, "notes_on_the_results": {"notes": ["Within 1.5 eV of the Fermi level the density of states, per eV and atom and averaged over about 0.1 eV, is highest (1.61) at +0.85 eV. Within 1.5 eV of the Fermi level it is lowest (0.47) at +0.20 eV."]}, "run_times": {"this_property": ["Our DFT code, r²SCAN single point with density of states (8 atoms, 384 k-points, 2,475-point k-mesh for the density of states): 45 s on 4 vCPUs (AMD EPYC)."]}}